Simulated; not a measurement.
{"what": "Decomposition of RhF5 in the gas", "formula": "RhF5", "about": "The first step by which one uncharged molecule falls into two, in the gas, which competes with atomic layer deposition. Routes of several steps, chains of radicals, reactions between molecules and those on surfaces weren't searched, and any of them can be far faster. The molecule is a precursor, a co-reactant or a possible by-product of a cycle that deposits a conductor, and may never have been made. Formulas show which atoms are joined, and no multiple bonds.", "method": {"program": "The DFT code, in Gaussian basis sets, with all electrons and scalar relativity (X2C), but for the values that are marked as in plane waves.", "search": "The learned potential OrbMol-v2 searched each species' shapes, conformers and spins. It also ranked the breaking of every bond outside a ring, and the usual eliminations, in which an atom or group moves through a ring of up to six to another that then leaves. It sought the saddles of up to six with low products. DFT followed the loss of each ligand from a metal, and what the potential found likeliest of the rest. Retro-ene steps, those that break two bonds of a ring, and most within one alkyl group weren't searched.", "structures": "The lowest few forms of each low spin, and the saddles, were relaxed in PBE0-D3(BJ), which also gave the harmonic vibrations. That used x2c-TZVPPall on C and H, and the energies' basis on other atoms.", "energies": "Single points on those structures, each with a search for lower electronic states, in x2c-TZVPPall (quadruple zeta from K on) with added diffuse functions, and with no counterpoise correction. Open shells are unrestricted, and so is a singlet where that lowers it. Each species has the spin that is lowest in ωB97M-V, which is the main method, and a saddle has the molecule's. ωB97M(2) is a double hybrid, which can fail badly for a partly filled d shell.", "CCSD(T)": "On restricted Hartree–Fock orbitals, in x2c-TZVPPall, plus MP2's change on going to x2c-QZVPPall with added diffuse functions. Hf to Hg instead have cc-pwCVTZ-PP and cc-pwCVQZ-PP, with core potentials. The valence is correlated, with any shells just under it. It isn't extrapolated to a complete basis.", "plane_waves": "Four functionals that are used on metals' surfaces are shown for comparison, and enter no rate. They are PAW single points on the same structures and spins, with 10 Å or more between periodic images, and cutoffs centred on 510 or 570 eV. RPBE has no dispersion, and optB88-vdW is close kin to rev-vdW-DF2, so their agreement shows little.", "thermal_terms": "An ideal gas of rigid rotors with unscaled harmonic vibrations, in one conformer. The entropy of modes under about 100 cm⁻¹ is damped by Grimme's formula. All the methods share these terms, and the spin–orbit shift.", "charges_and_bond_orders": "Intrinsic charges come from the DFT code's own form of intrinsic atomic orbitals, and bond orders are Wiberg–Mayer indices in similar orbitals.", "rates": "A channel with a saddle has transition-state theory's rate, with no tunnelling. One without is a rough ceiling, as no path was calculated: the equilibrium constant, times the rate at which its products would rejoin at every collision of hard spheres 5 Å across. That ceiling and kT/h cap every channel. A barrier to rejoining, a change of spin or the need to line up can make the real rate lower by powers of ten. Each is then slowed to 100 Pa of N2 by Lindemann and Hinshelwood's formula, with strong collisions and harmonic states. They're forward rates alone, and an error of 10 kJ/mol changes one 8-fold at 300 °C. The shared entropies' error can be tenfold too, and isn't in the spread."}, "check_against_measurements": "On 30 measured transition metals' bond enthalpies (nearly all to F, Cl or methyl, and none of them to Zr or Hf), ωB97M-V is off by a mean of 18 kJ/mol (4.8%), and passes the marks that were set beforehand. Those had too few cases like this molecule's fastest channel to check it. Against 5 measured rates of silanes' and aluminium alkyls' eliminations at high pressure, the rates were off by a mean factor of 18.1 in ωB97M-V, 19.8 in PBE0-D3(BJ) and 86.0 in r²SCAN-D4. As free-energy barriers, in ωB97M-V, 8 differences between them of over 0.2 eV (0.68 on average) were 29% off, and 100% had the right sign. So ωB97M-V missed our pass mark (tenfold, with differences under 50% off and 85% right in sign). No transition metal's rate was checked, nor the slowing at low pressure.", "searched": {"starts_of_the_molecule": 66, "channels_ranked_by_the_learned_potential": 2, "saddles_sought": 0, "saddles_that_it_found": 0}, "doubts": ["Some of these results are doubtful; see the notes after them."], "channels": [{"reaction": "RhF5 → RhF4 + F", "how": "a ligand leaves the metal", "products_less_the_molecule": {"enthalpy_at_298_K_kJ_per_mol": {"ωB97M-V": 137.2, "PBE0-D3(BJ)": 143.1, "r²SCAN-D4": 182.3, "ωB97M(2)": 151.1, "CCSD(T)": 132.0}, "agreement": "They agree on its sign, and span 50 kJ/mol, or 37% of ωB97M-V's.", "the_same_in_plane_waves": {"rev-vdW-DF2": 218.1, "r²SCAN+rVV10": 186.5, "optB88-vdW": 211.8, "RPBE": 180.1}, "spin–orbit_shift_within_those_kJ_per_mol (self-consistent two-component PBE0's)": -0.4, "PBE0-D3(BJ)_entropy_at_298_K_and_1_bar_J_per_mol_K": 130}, "ceiling_on_the_forward_rate_at_300_°C": {"log10_per_s_in_100_Pa_of_N2": {"ωB97M-V": 1.7, "PBE0-D3(BJ)": 1.3, "r²SCAN-D4": -1.3, "ωB97M(2)": 0.8, "CCSD(T)": 2.0}, "in_ωB97M-V": {"at_high_pressure": {"log10_per_s": 4.2, "Arrhenius_energy_kJ_per_mol": 134, "log10_of_the_prefactor_per_s": 16.4}, "log10_of_the_share_of_10_Pa_of_this_reactant_that_this_step_alone_would_split_at_equilibrium": -0.9}}}], "these_channels_together": {"conditions": "10 Pa of the vapour in 100 Pa of N2. In ωB97M-V at 300 °C the fastest is RhF5 → RhF4 + F, which has only a ceiling. It's for single molecules, with no oligomer counted.", "fastest_of_them_at_300_°C": "the same in every method", "log10_of_the_ceiling_on_the_forward_rate_per_s": {"100 °C": {"ωB97M-V": -3.9, "PBE0-D3(BJ)": -4.5, "r²SCAN-D4": -9.2, "ωB97M(2)": -5.4, "CCSD(T)": -3.3}, "200 °C": {"ωB97M-V": -0.4, "PBE0-D3(BJ)": -0.9, "r²SCAN-D4": -4.3, "ωB97M(2)": -1.6, "CCSD(T)": 0.0}, "300 °C": {"ωB97M-V": 1.7, "PBE0-D3(BJ)": 1.3, "r²SCAN-D4": -1.3, "ωB97M(2)": 0.8, "CCSD(T)": 2.0}, "400 °C": {"ωB97M-V": 3.0, "PBE0-D3(BJ)": 2.7, "r²SCAN-D4": 0.7, "ωB97M(2)": 2.3, "CCSD(T)": 3.3}}, "spread_across_methods_in_powers_of_ten": {"100 °C": 5.9, "200 °C": 4.3, "300 °C": 3.3, "400 °C": 2.6}, "°C_at_which_the_ceiling_on_the_forward_rate_reaches_0.01_per_s": {"ωB97M-V": 145, "PBE0-D3(BJ)": 165, "r²SCAN-D4": 275, "ωB97M(2)": 185, "CCSD(T)": 135}, "°C_at_which_RhF5 → RhF4 + F_alone_would_split_1%_of_10_Pa_of_its_reactant_at_equilibrium": {"ωB97M-V": 215, "PBE0-D3(BJ)": 235, "r²SCAN-D4": 375, "ωB97M(2)": 260, "CCSD(T)": 195}}, "species": [{"species": "RhF5", "spin_in_ωB97M-V": "triplet", "spins_relaxed_in_DFT": ["singlet", "triplet", "quintet"], "other_low_spins'_electronic_energies_over_it_kJ_per_mol": {"broken-symmetry singlet": {"ωB97M-V": 25.0, "PBE0-D3(BJ)": 24.1, "r²SCAN-D4": 22.7, "ωB97M(2)": 24.6}, "quintet": {"ωB97M-V": 48.8, "PBE0-D3(BJ)": 34.0, "r²SCAN-D4": 16.5, "ωB97M(2)": 50.7}}, "in_PBE0-D3(BJ)": {"ligands": [{"ligand": "F", "count": 3, "distances_Å": {"Rh–F": [1.793]}, "summed_bond_order": 0.83, "intrinsic_charge_e": -0.32}, {"ligand": "F", "count": 2, "distances_Å": {"Rh–F": [1.846]}, "summed_bond_order": 0.62, "intrinsic_charge_e": -0.47}], "centre's_charge_e": {"intrinsic": 2.06, "Bader": 2.27}, "dipole_moment_D": 1.08, "highest_filled_level_eV": -10.41, "orbital_gap_eV": 3.1, "zero_point_energy_kJ_per_mol": 30.3, "entropy_at_298_K_J_per_mol_K": 358, "atoms_Å": "Rh 0.000 0.000 0.000; F 1.623 0.132 0.748; F -0.746 1.050 1.322; F -0.602 -1.476 0.843; F 0.052 1.430 -1.096; F 0.663 -1.057 -1.361"}}, {"species": "RhF4", "spin_in_ωB97M-V": "quartet", "spins_relaxed_in_DFT": ["doublet", "quartet", "sextet"], "other_low_spins'_electronic_energies_over_it_kJ_per_mol": {"broken-symmetry doublet": {"ωB97M-V": 58.8, "PBE0-D3(BJ)": 56.7, "r²SCAN-D4": 56.2, "ωB97M(2)": 57.7}}, "in_PBE0-D3(BJ)": {"ligands": [{"ligand": "F", "count": 4, "distances_Å": {"Rh–F": [1.815]}, "summed_bond_order": 0.73, "intrinsic_charge_e": -0.45}], "centre's_charge_e": {"intrinsic": 1.78, "Bader": 1.97}, "atoms_Å": "Rh 0.000 0.000 0.000; F 1.641 0.650 -0.425; F -1.641 -0.650 0.426; F 0.192 -1.304 -1.249; F -0.192 1.304 1.248"}}, {"species": "F", "spin_in_ωB97M-V": "doublet"}], "relaxed_again_in_plane_waves": {"method": "From the same search, relaxed in rev-vdW-DF2 with the spin held, and with vibrations by finite differences. Its entropy is harmonic, at 1 bar, with softer modes raised to 50 cm⁻¹.", "species": [{"species": "RhF5", "in_rev-vdW-DF2": {"spin": "triplet", "entropy_at_298_K_J_per_mol_K": 367, "wavenumbers_cm⁻¹_(imaginary_as_negative)": "142 147 149 180 227 256 265 581 628 657 688 689"}, "other_low_spins'_electronic_energies_over_it_kJ_per_mol": {"singlet": {"rev-vdW-DF2": 17.7, "r²SCAN+rVV10": 22.4, "optB88-vdW": 17.2, "RPBE": 17.3}, "quintet": {"rev-vdW-DF2": 24.3, "r²SCAN+rVV10": 17.2, "optB88-vdW": 24.8, "RPBE": 20.3}}}]}, "notes_on_the_results": {"doubts": ["CCSD(T) is unsure for RhF4, whose T1 diagnostic is 0.040."]}, "run_times": ["search over shapes, conformers and spins, with the learned potential OrbMol-v2, 2 runs (5 to 6 atoms): 41 to 43 s each on 4 vCPUs (AMD EPYC).", "rev-vdW-DF2 relaxations and vibrations in plane waves, in the DFT code (6 atoms): 5,091 s on 8 vCPUs (AMD EPYC).", "single points in four functionals in plane waves, in the DFT code, 6 runs (1 to 6 atoms): 52 to 128 s each on 8 vCPUs (AMD EPYC).", "PBE0-D3(BJ) relaxations and vibrations, in the DFT code, 3 runs (1 to 6 atoms): 5 to 5,719 s each on 4 vCPUs (AMD EPYC).", "single points in four functionals, with PBE0's charges and bond orders, in the DFT code, 6 runs (1 to 6 atoms): 7 to 266 s each on 4 vCPUs (AMD EPYC).", "survey of the ways to fall apart, with the learned potential OrbMol-v2 (6 atoms): 27 s on 4 vCPUs (AMD EPYC).", "PBE0 single points without and with spin–orbit coupling, in the DFT code, 3 runs (2 to 6 atoms): 4 to 71 s each on 4 vCPUs (AMD EPYC).", "CCSD(T) in a triple-zeta basis, and MP2 in a quadruple-zeta one, in the DFT code, in which at least one calculation stopped for want of memory (6 atoms): 736 s on 8 vCPUs (AMD EPYC).", "CCSD(T) in a triple-zeta basis, and MP2 in a quadruple-zeta one, in the DFT code (6 atoms): 681 s on 16 vCPUs (AMD EPYC).", "CCSD(T) in a triple-zeta basis, and MP2 in a quadruple-zeta one, in the DFT code (5 atoms): 367 s on 8 vCPUs (AMD EPYC).", "CCSD(T) in a triple-zeta basis, and MP2 in a quadruple-zeta one, in the DFT code (1 atoms): 4 s on 4 vCPUs (AMD EPYC)."]}